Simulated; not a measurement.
{"formula": "YMnRuSi2", "space_group": "I-4m2", "property": "orbital make-up of the electronic states", "method": {"name": "r²SCAN, with Löwdin's projections of the states", "program": "our DFT code", "known_error": "In our tests on 61 crystals, our DFT code and VASP agreed within 0.05 eV on a centre and 1 point on a share nine times in ten, but another choice of orbitals often changes a share by 10 to 60% of itself, and typically moves a centre by 0.1 eV, or by 0.3 for an early metal's d and 0.7 for a metal's p."}, "notes": ["Our DFT code projects the states on free atoms' orbitals, made orthogonal by Löwdin's method, and our own script averages over energy, so counts and shares are approximate.", "A shell's centre is the mean energy of the middle 80% of its filled states, over all its element's atoms, and its marks are the means around their 10% and 90% points. Its count includes its share of the bonds, so a formally empty shell has one too.", "Energies are from the Fermi level, and states are counted down to −12 eV, or −17 for Y 4d and Si 3p. A shell may have gaps between its marks, so its centre is a mean and needn't be a level. Weight in a distant band can pull a mark far out, and the centre too.", "Densities of states are of both spins, and are converged to about 5%, except beside narrow peaks and in dips. Those at the Fermi level are averaged over about 0.1 eV, so beside a steep edge they take in its tail.", "The rest of the states lies in shells that aren't named, such as most elements' outer s, or in no orbital, as between the atoms. Most metals' empty p shells aren't projected on, so their neighbours' counts and shares take in part of that weight.", "The d shell of Y is wide enough to take in part of the neighbours' states, so its weight in the filled states and at the Fermi level can be too high.", "The remaining notes are on the crystal's structure and ground state.", "r²SCAN can give a metal moments that are too large, or that the real one lacks, and can choose the wrong order."], "values": {"filled_shells": {"Y 4d": {"electrons_per_atom": 2.2, "centre_eV": -2.71, "lower_mark_eV": -7.7, "upper_mark_eV": -0.4}, "Mn 3d": {"electrons_per_atom": 5.7, "centre_eV": -2.76, "lower_mark_eV": -4.6, "upper_mark_eV": -1.0}, "Ru 4d": {"electrons_per_atom": 7.5, "centre_eV": -2.67, "lower_mark_eV": -5.0, "upper_mark_eV": -0.9}, "Si 3p": {"electrons_per_atom": 3.0, "centre_eV": -3.52, "lower_mark_eV": -6.1, "upper_mark_eV": -1.2}}, "states_at_the_fermi_level_per_eV_per_atom": 0.26, "mean_states_per_eV_per_atom_in_ranges_from_the_fermi_level": {"−1.5 to 0 eV": 0.65, "−0.3 to 0 eV": 0.32, "0 to 0.3 eV": 0.26, "0 to 1.5 eV": 0.61}, "shares_at_the_fermi_level_percent": {"Ru 4d": 30, "Y 4d": 23, "Mn 3d": 18, "Si 3p": 18, "the rest": 12}, "states_at_the_fermi_level_per_eV_per_atom_of_its_element": {"Y 4d": 0.3, "Mn 3d": 0.23, "Ru 4d": 0.39, "Si 3p": 0.11}}, "structure": {"cell": {"a": 3.979, "c": 10.292}, "sites": [["Y", "2a", 0, 0, 0], ["Mn", "2c", 0, 0.5, 0.25], ["Ru", "2d", 0, 0.5, 0.75], ["Si", "4e", 0, 0, 0.3806]], "relaxed_in": "r²SCAN", "starting_structure": "a calculated one from the Open Quantum Materials Database"}, "ground_state": {"method": "r²SCAN", "program": "our DFT code", "energy_above_hull_meV_per_atom": 0, "magnetic_order": "ferromagnetic"}, "notes_on_the_results": {"notes": ["Within 1.5 eV of the Fermi level the density of states, per eV and atom and averaged over about 0.1 eV, is highest (1.07) at the lower end of that range. Within 1.5 eV of the Fermi level it is lowest (0.22) at +0.40 eV."]}, "run_times": {"this_property": ["Our DFT code, r²SCAN single point with density of states (5 atoms, 10×10×10 k-mesh, 18×18×18 k-mesh for the density of states, spin-polarised): 41 s on 16 vCPUs (AMD EPYC)."]}}